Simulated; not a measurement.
{"formula": "CsBr", "space_group": "Pm-3m", "property": "sound speeds, the Debye temperature, and rough estimates of the thermal conductivity", "method": {"name": "Christoffel's equation for sound, starting from the crystal as relaxed in vdW-DF2", "program": "VASP 6.6.1", "run_in": "vdW-DF2", "by_quantity": ["Debye temperature, longitudinal speed of sound, transverse speed of sound: vdW-DF2, from the elastic constants"], "in_general": "The elastic constants, from strained cells in the ground state's own method, give the speeds and the Debye temperature. Cahill's model gives the conductivity of a glass, and Slack's formula a rough one for the crystal, with no scattering calculated and the anharmonicity guessed from Poisson's ratio. In our test on 51 measured crystals, with r²SCAN's elastic constants, Slack's was typically off by a factor of 2.6, either way. The ground state's own program gives the stresses. Our own scripts fit the elastic constants to them, and apply the published formulas."}, "structure": {"cell": {"a": 4.408}, "sites": [["Cs", "1a", 0, 0, 0], ["Br", "1b", 0.5, 0.5, 0.5]], "relaxed_in": "vdW-DF2", "starting_structure": "a measured one from the Crystallography Open Database"}, "values": {"longitudinal_sound_speed_of_a_polycrystal_in_km/s": 2.55, "shear_sound_speed_of_a_polycrystal_in_km/s": 1.43, "Debye_mean_of_the_sound_speeds_in_km/s": 1.59, "highest_sound_speed_in_any_direction_in_km/s": 2.68, "lowest_sound_speed_in_any_direction_in_km/s": 1.33, "acoustic_impedance_of_a_polycrystal_in_MRayl": 10.5, "Debye_temperature_from_the_elastic_constants_in_K": 135, "least_lattice_thermal_conductivity_at_300_K_by_Cahill's_model_in_W/(m_K)": 0.24, "lattice_thermal_conductivity_at_300_K_by_Slack's_formula_in_W/(m_K)": 2.4}, "notes_on_the_results": {"notes": ["Sound, from the elastic constants by VASP's vdW-DF2: in a polycrystal 2.55 km/s lengthwise and 1.43 in shear, from a bulk modulus of 15.4 GPa, a shear modulus of 8.5 GPa and a density of 4.13 g/cm³. Its acoustic impedance is 10.5 MRayl.", "The three waves' speeds in km/s are 2.68, 1.33 and 1.33 along a. Over all directions they range from 1.33 to 2.68.", "Debye temperature: 135 K, from a mean speed of 1.59 km/s, which is over the single crystal's directions and weights the slowest waves most.", "Cahill's model gives 0.24 W/(m K) at 300 K for the conductivity that its lattice would have as a glass, which is roughly the least that it could have.", "Slack's formula gives 2.4 W/(m K) at 300 K, for 2 atoms in the primitive cell and a Grüneisen parameter of 1.59, which is only guessed from Poisson's ratio, 0.27. No scattering of phonons was calculated."]}, "run_times": {"this_calculation": ["The learned potential PET-OMat, finite-difference Hessian to precondition DFT's relaxation, 2 runs (2 atoms): 1 s each on 4 vCPUs (AMD EPYC).", "VASP, vdW-DF2 relaxation in a fixed cell for the elastic constants, 2 runs (2 atoms, 256 k-points, 1 step): 19 to 34 s each on 16 vCPUs (AMD EPYC).", "Together these used 14 vCPU-minutes."]}}